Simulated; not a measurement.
{"formula": "SrBi2SnO6", "space_group": "R3", "property": "Pockels effect", "method": {"name": "r²SCAN perturbation theory for χ⁽²⁾, the Raman tensors, the Born charges and the vibrations at Γ, in a clamped cell at 0 K and at low optical frequency", "program": "The DFT code, with our own scripts for combining those by Veithen, Gonze and Ghosez's formula", "known_error": "In our tests on ten bulk crystals with gaps over 1.5 eV in r²SCAN, a main entry was typically 16% from the measured one and 0.6 to 1.3 times it, but three or four times off against films of AlN and GaN, and other entries were rougher."}, "notes": ["r is in Voigt's notation, with x along a and z along c. Symmetry gives the entries that aren't listed, and all change sign in the inverted crystal.", "Each largest value is over all polarisations of the light and directions of the field. The field's sense, which isn't given, is the one that makes r positive, and its parts' signs follow that.", "A field E changes the refractive index n by −n³rE/2.", "Where a cation has a lone pair, as Pb, Bi and Sn can, r²SCAN can greatly overstate the polar distortion, as it did in PbTiO₃ and Sn₂P₂S₆.", "The tests that give the known error had no compound of Bi.", "The values leave out spin–orbit coupling.", "The remaining notes are on the crystal's structure and ground state.", "With spin–orbit coupling a gap in r²SCAN is usually too narrow, so it needn't be nearer the real one than the gap without."], "caution": "The crystal's structure or ground state is in some doubt; see the notes after the results.", "structure": {"cell": {"a": 6.002, "c": 15.032}, "sites": [["Sr", "3a", 0, 0, 0], ["Bi", "3a", 0, 0, 0.2215], ["Bi", "3a", 0, 0, 0.7227], ["Sn", "3a", 0, 0, 0.5153], ["O", "9b", 0.0041, 0.4045, 0.7881], ["O", "9b", 0.0768, 0.6665, 0.281]], "relaxed_in": "r²SCAN", "starting_structure": "a calculated one from the Alexandria database"}, "values": {"largest_r_pm_per_V": 23.2, "largest_n3r_pm_per_V": 266, "largest_n3r_over_the_permittivity_along_the_field_pm_per_V": 7.91, "of_the_largest_r": {"light_polarised": "at θ = 56° from z and φ = −11° from x", "field": "at θ = 59° from z and φ = −37° from x", "electrons_part_pm_per_V": 1.43, "ions_part_pm_per_V": 21.8, "clamped_permittivity_along_the_field": 38.4, "vibrations_that_give_most": [{"frequency_cm-1": 73, "part_pm_per_V": 10.9, "kinetic_energy": "77% on Bi, 10% on O and 10% on Sn"}, {"frequency_cm-1": 132, "part_pm_per_V": 2.81, "kinetic_energy": "33% on Bi, 30% on Sr, 22% on O and 14% on Sn"}, {"frequency_cm-1": 129, "part_pm_per_V": 2.34, "kinetic_energy": "51% on Bi, 18% on Sn, 16% on O and 15% on Sr"}]}, "of_the_largest_n3r_over_the_permittivity": {"light_polarised": "at θ = 60° from z and φ = −12° from x", "field": "at θ = 30° from z and φ = −37° from x", "refractive_index": 2.258, "r_pm_per_V": 20.3, "electrons_part_pm_per_V": 1.3, "ions_part_pm_per_V": 19.0, "clamped_permittivity_along_the_field": 29.6, "vibrations_that_give_most": [{"frequency_cm-1": 73, "part_pm_per_V": 6.33, "kinetic_energy": "77% on Bi, 10% on O and 10% on Sn"}, {"frequency_cm-1": 132, "part_pm_per_V": 4.71, "kinetic_energy": "33% on Bi, 30% on Sr, 22% on O and 14% on Sn"}]}, "r_pm_per_V": {"r51": -12.5, "r13": -12.5, "r33": -11.4, "r22": -8.79, "r41": -5.93, "r11": -5.13}, "electrons_parts_pm_per_V": {"r51": -0.97, "r13": -0.91, "r33": -0.61, "r22": -0.4, "r41": 0.0, "r11": -0.37}, "ions_parts_pm_per_V": {"r51": -11.5, "r13": -11.5, "r33": -10.7, "r22": -8.39, "r41": -5.93, "r11": -4.76}, "refractive_indices_for_light_polarised": {"across c": 2.277, "along c": 2.206}}, "ground_state": {"method": "r²SCAN", "program": "dft", "energy_above_hull_meV_per_atom": 87, "magnetic_order": "none"}, "notes_on_the_results": {"notes": ["The electrons' response keeps r²SCAN's own gap, which is about 3.6 eV on its k-mesh, though a mesh can miss the band edges. The cell is clamped, as above its acoustic resonances, so the part that a piezoelectric strain adds is left out.", "The product n³r is largest for about the same light and field as r.", "The remaining notes are on the crystal's structure and ground state.", "In a separate calculation of its elastic constants at 0 K, a strain lowered the structure's energy, so it came out mechanically unstable. These values are for it undistorted.", "Without spin–orbit coupling, a wide gap in r²SCAN of an oxide of Bi is typically within about 10% of the measured edge of absorption."]}, "run_times": {"this_property": ["r²SCAN DFPT Raman tensors and χ⁽²⁾ with their ground state (10 atoms, 3×3×3 k-mesh, further k-points of its own for the field's response): 33 s on 16 vCPUs (AMD EPYC).", "r²SCAN DFPT Γ-point phonons, permittivity and Born charges with their ground state (10 atoms, 4×4×4 k-mesh, further k-points of its own for the field's response): 18 s on 16 vCPUs (AMD EPYC).", "Together these used 14 vCPU-minutes."]}}